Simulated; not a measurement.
{"formula": "Na3Co(CO3)2Cl", "space_group": "Fd-3", "property": "effective masses", "method": {"name": "r²SCAN+U without spin–orbit coupling or phonons, as the bare bands' conductivity masses, averaged over each edge's carriers at 300 K", "program": "The DFT code and BoltzTraP2 26.3.1"}, "notes": ["The distance to the next band is the least at one k-point, among the states within 0.1 eV of the edge.", "A density-of-states mass is that of one band with both spins which would hold as many carriers.", "The moments are held in their order, which a real crystal may have lost at 300 K. Another order, even of nearly the same energy, can halve or double a heavy mass.", "These masses can depend strongly on the U, and with the same U two codes differed by a quarter in one of our tests. Real carriers in such a crystal may hop as small polarons, which are left out.", "The remaining notes are on the crystal's structure and ground state.", "In our tests on oxides, the gap in r²SCAN with a U missed measured ones by 0.5 eV on average, and was about as often too wide as too narrow.", "r²SCAN+U can choose the wrong magnetic order, or give one to a crystal that really has none."], "caution": "Some of these results are doubtful; see the notes after them.", "values": {"electron_mass_mₑ": 9.6, "electron_density_of_states_mass_mₑ": 3.6, "effective_density_of_conduction_states_at_300_K_per_cm3": 1.7e+20, "conduction_bottom_at": "Γ", "distance_to_the_next_conduction_band_of_its_spin_eV": 0.03, "distance_to_the_conduction_bottom_of_the_other_spin_eV": 0.94, "hole_mass_mₑ": 18, "hole_density_of_states_mass_mₑ": 11, "effective_density_of_valence_states_at_300_K_per_cm3": 9.5e+20, "valence_top_at": "L", "distance_to_the_next_valence_band_of_its_spin_eV": 0.0, "distance_to_the_valence_top_of_the_other_spin_eV": 0.18}, "structure": {"origin_choice": 2, "cell": {"a": 13.982}, "sites": [["Na", "48f", 0.4011, 0.125, 0.125], ["Co", "16c", 0, 0, 0], ["C", "32e", 0.2177, 0.2177, 0.2177], ["O", "96g", 0.0172, 0.1025, 0.2753], ["Cl", "16d", 0.5, 0.5, 0.5]], "relaxed_in": "r²SCAN+U (U = 2.3 eV on Co)", "starting_structure": "a measured one from the Crystallography Open Database"}, "ground_state": {"method": "r²SCAN+U", "program": "dft", "energy_above_hull_meV_per_atom": 0, "magnetic_order": "ferromagnetic", "kind_of_order_is_decided_in_this_method": false}, "notes_on_the_results": {"notes": ["The remaining notes are on the crystal's structure and ground state.", "The magnetic order is undecided, since the lowest states are too close to rank with confidence."], "on_the_method": {"known_error": "We have no test on magnets or on bands as narrow as its electrons' and holes', whose masses depend strongly on the functional and the U, and whose real carriers often hop as small polarons."}}, "run_times": {"this_property": ["r²SCAN+U single point with band energies, 7 runs (52 atoms, 4×4×4 k-mesh, spin-polarised): from 28 s (bands at 11 k-points) to 4.2 min (bands at 160 k-points) on 16 vCPUs (AMD EPYC), summing to 19 min.", "BoltzTraP2, band interpolation and Boltzmann transport (52 atoms, 18 bands, 99 irreducible k-points): 4 s on 4 vCPUs (AMD EPYC).", "Together these used 4.9 vCPU-hours."]}}